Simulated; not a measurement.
{"fragment": "SiCH3", "formula": "SiCH3", "face": "IrSi(011)", "about": "Part of a network of reactions for the thermal atomic layer deposition of IrSi on itself. The slab was cut from the crystal at rev-vdW-DF2's lattice (a = 5.556, b = 3.295, c = 6.265 Å), and is 7.4 Å thick, with its lowest 50% of atoms held and Si outermost. In rev-vdW-DF2 it had the lowest surface energy, by only 1 to 3%, of 38 endings of 9 low-index faces that aren't polar, each in its smallest cell, at chemical potentials midway between those of the film's equilibria with its two neighbouring solids. In rev-vdW-DF2's tests of this slab with Cl, CO and an adatom, a finer k-mesh than the energies' moved an energy of adsorption by up to 0.03 eV (1.6%), and more held layers by 0.07 eV (4.1%), where the percentages are of those energies' mean size.", "method": "Plane-wave PAW DFT. rev-vdW-DF2 made the structures and vibrations, from starts that learned potentials proposed, and r²SCAN+rVV10, optB88-vdW and RPBE are single points on those structures. optB88-vdW is close kin to rev-vdW-DF2, so their agreement shows little, and RPBE has no dispersion, so it binds large fragments too weakly. A star marks what is adsorbed. Each fragment is alone in its cell on a clean face, where a film that grows is crowded and rough. Energies are electronic, with no zero-point energy unless they say so. The slab is Ir48Si48, with its lowest 48 atoms held, in a cell of 1.57 nm² by 25 Å, with a dipole correction. Its k-mesh is 2×2 shifted for structures and 2×2 shifted for energies, which are extrapolated from a Gaussian smearing of 0.2 eV. Each energy had a search for lower electronic states. rev-vdW-DF2's also tested for a magnet, and the other methods have spin only where it found one. Free molecules and solids were relaxed in rev-vdW-DF2 too, in cells and meshes of their own, and each method has one cutoff for them and the slab. Atoms count as bonded within 1.22 times the sum of their covalent radii plus 0.1 Å, and hollows of different stacking aren't told apart. Wavenumbers are with the slab held still, so by the reduced mass the stretch of a bond to one of its atoms is too low, by up to about half where that atom is much the lighter.", "search": "The learned potential PET-MAD relaxed 40 starts, which were made by docking it at random sites. It then tried 16 changes to the lowest. Another learned potential relaxed 96 more starts. DFT relaxed 3 of the proposed structures.", "known_errors": ["Against 9 binding energies of H, O and small molecules on Ru, Rh and Ir, derived from measurements, the mean absolute error was 0.33 eV (29% of the mean size) in rev-vdW-DF2, 0.49 (43%) in r²SCAN+rVV10, 0.33 (29%) in optB88-vdW and 0.29 (25%) in RPBE. In rev-vdW-DF2, all of them were too strong. RPBE's error is mostly that of NH₃ and two alkanes, which it binds too weakly or not at all. In rev-vdW-DF2, 7 differences between them of over 0.2 eV (0.61 on average) were 25% off, and 100% had the right sign. So rev-vdW-DF2 missed our pass mark (0.2 eV and 25%, with differences under 50% off and 85% right in sign). Trends between faces are barely tested. No measured case had a halogen, a precursor or a large ligand, or was on Mo or a compound.", "A random 75 early fragments were searched again, about three times as hard and from another seed. In rev-vdW-DF2 that found a state over 0.1 eV lower (3% of a mean formation energy) in 6 of them, by at most 0.8 eV. The larger ones among them had had about 50 to 65 starts on PET-MAD, where later ones have 112."], "formation_energy_eV": {"reaction": "CH4(g) + SiH4(g) → SiCH3* + 2.5 H2(g)", "rev-vdW-DF2": -0.89, "r²SCAN+rVV10": -0.95, "optB88-vdW": -0.75, "RPBE": -0.44, "range": "0.51 eV, 67% of their mean size (0.20 eV without RPBE)", "signs": "agree"}, "in_rev-vdW-DF2": {"bonded": "Si to 3 Ir and 2 Si", "bonds_to_the_slab_Å": {"Si5–Ir(s)": [2.41, 2.47, 2.56], "Si5–Si(s)": [2.57, 2.63]}, "own_bonds_Å": {"C1–H2": 1.1, "C1–H3": 1.1, "C1–H4": 1.1, "C1–Si5": 1.88}, "bader_charge_e": 0.82, "bader_charges_e": {"C1": -0.71, "H2": 0.04, "H3": 0.04, "H4": 0.04, "Si5": 1.42}, "work_function_eV": {"clean": 4.95, "with_it": 4.62}, "d_band_centre_of_the_bonded_atoms_when_clean_eV": -2.12, "largest_move_of_a_slab_atom_Å": 0.21, "wavenumbers_cm-1": "81 104 119 178 235 267 691 736 743 1210 1388 1393 2941 3027 3037", "poses_and_their_eV_above_it_on_the_structures_mesh": [["Si to 3 Ir and 2 Si", 0.0], ["Si to 2 Ir and 1 Si", 0.27], ["Si to 2 Ir and 1 Si", 0.54]], "structure_Å": "C1 0.00 0.00 2.73; H2 0.02 1.04 3.10; H3 0.88 -0.53 3.13; H4 -0.92 -0.50 3.08; Si5 0.08 -0.03 0.86; Si(s) -0.06 0.33 -1.68; Ir(s) 0.56 -1.89 -0.62; Ir(s) 2.09 0.66 -0.40; Ir(s) -1.97 -0.80 -0.47; Si(s) -1.89 1.52 0.05"}, "run_times": ["a search for a fragment's poses with the learned potential PET-MAD (101 atoms): 273 s on 16 vCPUs (Intel Xeon).", "relaxations with a learned potential, and not DFT (101 atoms): 17 s on one shared H100.", "rev-vdW-DF2 relaxation of a slab, 4 runs (96 to 101 atoms): 55 to 231 s each on 16 vCPUs (AMD EPYC).", "rev-vdW-DF2 single point on a slab, with a search for lower electronic states, 3 runs (96 to 101 atoms): 29 to 269 s each on 16 vCPUs (AMD EPYC).", "r²SCAN+rVV10 single point on a slab, with a search for lower electronic states, 2 runs (96 to 101 atoms): 116 to 439 s each on 16 vCPUs (AMD EPYC, Intel Xeon).", "optB88-vdW single point on a slab, with a search for lower electronic states, 2 runs (96 to 101 atoms): 31 to 45 s each on 16 vCPUs (AMD EPYC).", "RPBE single point on a slab, with a search for lower electronic states, 2 runs (96 to 101 atoms): 21 to 65 s each on 16 vCPUs (AMD EPYC, Intel Xeon).", "rev-vdW-DF2 force constants of an adsorbate by finite differences in the DFT code (101 atoms): 2,226 s on 16 vCPUs (Intel Xeon)."]}